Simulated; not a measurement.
{"series": "Films of Nb5B6 (space group Cmmm) with diffuse faces", "what_changes": "the face and the current's direction", "about": "These values are gathered from the members' own records, and the series may have further members that aren't given here. A pair of members is compared in the methods that have both. The methods disagree on it if two put it in opposite orders, each by more than any stated margin, and it's otherwise too close to tell if one is within that margin. Signs are counted likewise. A percentage is null where the mean size is within the margin. Agreement between methods doesn't show that they're right.", "quantities": [{"quantity": "the resistivity at 10 nm and 295 K, in µΩ cm", "methods_and_checks": ["Plane-wave PAW DFT, on perfect crystals, each at its functional's own 0 K lattice. Each film or square line is a flawless single crystal at 295 K, with the bulk's bands, and with walls that are assumed to scatter every electron diffusely. Grain boundaries, liners, surface states and confinement are left out, so the narrowest widths only show that model's limit. It's solved in the relaxation-time approximation, in which each state takes the transport time of the nearest patch of the Fermi surface in the bulk's full Boltzmann solution for scattering by phonons. A mean is over 192 evenly spread orientations, as for long grains in series. This model passed its lab check on elemental metals' films. With diffuse faces the main method differed from 16 measured rises in resistivity of thin single-crystal films, of 6 elemental metals and nearly all from one laboratory, by 39% on average (12 too low), where our limit for passing is 50%, and gave about half of the one magnet's. It differed from 12 less certain values by a factor of 1.5 on average. An earlier study of this model missed a stricter limit on more films. Lines are unchecked. No compound has a firm check. The indices count a conventional cell whose a, b and c are 3.15, 22.80 and 3.31 Å."], "members": [{"member": "(001), with the current along [100]", "r²SCAN": 16.8, "PBEsol": 15.9, "RPBE": 17.4, "r²SCAN with spin–orbit coupling": 17.0}, {"member": "(001), with the current at right angles to [100]", "r²SCAN": 17.8, "PBEsol": 16.6, "RPBE": 18.4, "r²SCAN with spin–orbit coupling": 18.0}, {"member": "(100), with the current along [001]", "r²SCAN": 22.4, "PBEsol": 21.3, "RPBE": 23.4, "r²SCAN with spin–orbit coupling": 22.8}, {"member": "(100), with the current at right angles to [001]", "r²SCAN": 17.4, "PBEsol": 16.3, "RPBE": 18.1, "r²SCAN with spin–orbit coupling": 17.7}, {"member": "(010), with the current along [100]", "r²SCAN": 15.2, "PBEsol": 14.2, "RPBE": 15.8, "r²SCAN with spin–orbit coupling": 15.4}, {"member": "(010), with the current at right angles to [100]", "r²SCAN": 19.5, "PBEsol": 18.1, "RPBE": 20.3, "r²SCAN with spin–orbit coupling": 19.9}, {"member": "(110), with the current along [001]", "r²SCAN": 22.3, "PBEsol": 21.2, "RPBE": 23.3, "r²SCAN with spin–orbit coupling": 22.8}, {"member": "(110), with the current at right angles to [001]", "r²SCAN": 17.6, "PBEsol": 16.5, "RPBE": 18.3, "r²SCAN with spin–orbit coupling": 17.8}, {"member": "(101), with the current along [10-1]", "r²SCAN": 17.8, "PBEsol": 16.4, "RPBE": 18.4, "r²SCAN with spin–orbit coupling": 18.2}, {"member": "(101), with the current at right angles to [10-1]", "r²SCAN": 17.3, "PBEsol": 16.2, "RPBE": 18.0, "r²SCAN with spin–orbit coupling": 17.6}, {"member": "(011), with the current along [100]", "r²SCAN": 16.7, "PBEsol": 15.8, "RPBE": 17.4, "r²SCAN with spin–orbit coupling": 16.9}, {"member": "(011), with the current at right angles to [100]", "r²SCAN": 17.8, "PBEsol": 16.6, "RPBE": 18.5, "r²SCAN with spin–orbit coupling": 18.1}, {"member": "(111), with the current along [10-1]", "r²SCAN": 17.8, "PBEsol": 16.4, "RPBE": 18.4, "r²SCAN with spin–orbit coupling": 18.2}, {"member": "(111), with the current at right angles to [10-1]", "r²SCAN": 17.4, "PBEsol": 16.3, "RPBE": 18.1, "r²SCAN with spin–orbit coupling": 17.7}], "agreement": {"margin": 0.2, "all methods": {"on_each_member's_sign": {"agree": 14, "disagree": 0}, "on_each_pair's_order": {"agree": 67, "disagree": 0, "too_close_to_tell": 24}}, "PBEsol against r²SCAN": {"on_each_member's_sign": {"agree": 14, "disagree": 0}, "on_each_pair's_order": {"agree": 68, "disagree": 0, "too_close_to_tell": 23}, "mean_difference": -1.14, "mean_absolute_difference_as_percent_of_the_mean_size": 6.3, "mean_absolute_difference_in_changes_between_members_as_percent_of_their_mean_size": 9.0}, "RPBE against r²SCAN": {"on_each_member's_sign": {"agree": 14, "disagree": 0}, "on_each_pair's_order": {"agree": 74, "disagree": 0, "too_close_to_tell": 17}, "mean_difference": 0.714, "mean_absolute_difference_as_percent_of_the_mean_size": 3.9, "mean_absolute_difference_in_changes_between_members_as_percent_of_their_mean_size": 6.8}, "r²SCAN with spin–orbit coupling against r²SCAN": {"on_each_member's_sign": {"agree": 14, "disagree": 0}, "on_each_pair's_order": {"agree": 73, "disagree": 0, "too_close_to_tell": 18}, "mean_difference": 0.307, "mean_absolute_difference_as_percent_of_the_mean_size": 1.7, "mean_absolute_difference_in_changes_between_members_as_percent_of_their_mean_size": 5.5}}}]}